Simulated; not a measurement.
{"formula": "HSO3F", "space_group": "P2_12_12_1", "property": "electric field gradients and quadrupole couplings", "method": {"name": "r²SCAN+rVV10", "program": "dft", "known_error": "In our tests on 74 crystals, 83 quadrupole couplings of various elements lay typically 10% from the measured ones, and within 25% four times in five, though small ones can be far off."}, "notes": ["The gradients are for atoms at rest. Vzz is the tensor's principal value of largest size. A coupling is the size of eQVzz/h, for the isotope's tabulated quadrupole moment Q (Stone, IAEA, INDC(NDS)-0833, 2021). A site's number counts its element's sites in the structure's order.", "Our tests had no ²H. Where water or a CH₃, NH₃ or NH₄ group turns, a measured coupling is an average, and can be far smaller.", "The remaining notes are on the crystal's structure and ground state.", "In a crystal of molecules, the gap in r²SCAN+rVV10 was typically 35 to 45% narrower than by G₀W₀ in our tests."], "caution": "Some of these results are doubtful; see the notes after them.", "values": {"sites": {"H": {"Vzz_1e21_V_per_m2": 2.63, "asymmetry": 0.17, "isotope": "2H", "quadrupole_coupling_size_MHz": 0.182, "highest_NQR_line_MHz": 0.144}, "S": {"Vzz_1e21_V_per_m2": 8.05, "asymmetry": 0.9, "isotope": "33S", "quadrupole_coupling_size_MHz": 13.5, "highest_NQR_line_MHz": 7.62}, "O1": {"Vzz_1e21_V_per_m2": 12.9, "asymmetry": 0.07, "Vzz_axis": "towards a neighbouring S", "isotope": "17O", "quadrupole_coupling_size_MHz": 7.97, "highest_NQR_line_MHz": 2.39}, "O2": {"Vzz_1e21_V_per_m2": 15.3, "asymmetry": 0.75, "Vzz_axis": "at 49° to the line to its nearest atom, an H", "isotope": "17O", "quadrupole_coupling_size_MHz": 9.44, "highest_NQR_line_MHz": 2.6}, "O3": {"Vzz_1e21_V_per_m2": 11.9, "asymmetry": 0.11, "Vzz_axis": "towards a neighbouring S", "isotope": "17O", "quadrupole_coupling_size_MHz": 7.37, "highest_NQR_line_MHz": 2.21}, "F": {"Vzz_1e21_V_per_m2": 24.7, "asymmetry": 0.03}}}, "structure": {"cell": {"a": 4.711, "b": 6.502, "c": 9.27}, "sites": [["H", "4a", 0.2068, 0.0633, 0.2979], ["S", "4a", 0.1614, 0.026, 0.5894], ["O", "4a", 0.2102, 0.9408, 0.4494], ["O", "4a", 0.2192, 0.1263, 0.1989], ["O", "4a", 0.2306, 0.2334, 0.6208], ["F", "4a", 0.1624, 0.5028, 0.8823]], "relaxed_in": "r²SCAN+rVV10", "starting_structure": "a measured one from the Crystallography Open Database"}, "ground_state": {"method": "r²SCAN+rVV10", "program": "dft", "energy_above_hull_meV_per_atom": 0, "magnetic_order": "none"}, "notes_on_the_results": {"notes": ["By Löwdin's projections, O1's p orbital along the axis of Vzz holds 1.44 electrons, and the two across it 1.75 each on average; O2's p orbital along the axis of Vzz holds 1.38 electrons, and the two across it 1.78 each on average; O3's p orbital along the axis of Vzz holds 1.46 electrons, and the two across it 1.73 each on average. These counts move charge from anions to cations, so they compare only between sites with like neighbours, and to about 0.03 electron. In our tests such counts followed large changes of a gradient, but not always those of about 10%.", "Where the asymmetry is near 1, Vzz's sign and axis say little.", "The remaining notes are on the crystal's structure and ground state.", "Its volume ends 7% smaller than in the measured structure from which it began. The calculation leaves out thermal and zero-point expansion."]}, "run_times": {"this_property": ["r²SCAN+rVV10 single point with electric field gradients (24 atoms, 140 k-points): 9 s on 16 vCPUs (AMD EPYC).", "r²SCAN+rVV10 single point (24 atoms, 140 k-points): 9 s on 16 vCPUs (AMD EPYC).", "Together these used 4.8 vCPU-minutes."]}}